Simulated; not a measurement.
{"formula": "Ag2F5", "space_group": "C2/m", "property": "a calculation that gave no result", "of": {"calculation": "a fit to the energies of spin orders", "settings": {"transition": "Néel"}}, "method": {"name": "a fit to the energies of spin orders, for the crystal as relaxed in r²SCAN", "program": "The DFT code for the ground state"}, "notes": ["The remaining notes are on the crystal's structure and ground state.", "r²SCAN can choose the wrong magnetic order, or give one to a crystal that really has none."], "caution": "Some of these results are doubtful; see the notes after them.", "structure": {"cell": {"a": 7.89, "b": 12.717, "c": 4.899, "beta": 125.93}, "sites": [["Ag", "2a", 0, 0, 0], ["Ag", "2b", 0, 0.5, 0], ["Ag", "4f", 0.25, 0.25, 0.5], ["F", "4g", 0, 0.1532, 0], ["F", "4h", 0, 0.2863, 0.5], ["F", "4i", 0.2985, 0, 0.2865], ["F", "8j", 0.2166, 0.39, 0.2305]], "relaxed_in": "r²SCAN", "starting_structure": "a calculated one from the Alexandria database"}, "ground_state": {"method": "r²SCAN", "program": "dft", "energy_above_hull_meV_per_atom": 0, "magnetic_order": "antiferromagnetic"}, "notes_on_the_results": {"notes": ["Those differ slightly, which adds to the error of any difference between the runs, and can by itself fail a check.", "The calculation in r²SCAN gave no ordering temperature. The couplings were to be fitted to the energies of collinear orders. 16 runs were made, in cells of up to 28 atoms, of which 12 are left out, for moments that changed their sizes or directions. The k-meshes have 48 to 96 points. That leaves too few to fix the couplings, so there are no values. Spins that turn over or change size with their order don't follow a Heisenberg model.", "The remaining notes are on the crystal's structure and ground state.", "The crystal's relaxation began in space group P-1 with 14 atoms in the primitive cell, and ended within 0.03 Å of the higher symmetry of space group C2/m.", "Without a U, the gap in r²SCAN of a compound with moments on an open d shell can be several times too narrow."]}, "run_times": {"this_calculation": ["r²SCAN single point, 6 runs (spin-polarised): from 10 s (14 atoms, 96 k-points) to 52 s (28 atoms, 60 k-points) on 16 vCPUs (AMD EPYC), summing to 2.7 min.", "r²SCAN single point, 22 runs (spin-polarised): from 28 s to 2.2 min (both of those: 28 atoms, 60 k-points) on 16 vCPUs (AMD EPYC), summing to 26 min.", "Together these used 7.5 vCPU-hours."]}}